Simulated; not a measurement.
{"formula": "Sr2In7Sn", "space_group": "P-4m2", "property": "Mössbauer parameters", "of": {"nucleus": "119Sn"}, "method": {"name": "r²SCAN", "program": "dft", "known_error": "In our tests its isomer shifts missed 27 measured ones by 0.12 mm/s on average, and its splittings were typically a quarter off, and too large for tin(II)."}, "notes": ["The parameters are for atoms at rest. Velocities are for the γ ray of 23.87 keV. The splitting has the sign of eQVzz, for the excited level's tabulated quadrupole moment Q of −132 mb (Stone, IAEA, INDC(NDS)-0833, 2021).", "The isomer shift is against CaSnO₃ or SnO₂, from the density at the nucleus by a straight line that is fitted to the measured shifts of 27 sites. How well it ranks similar crystals hasn't been tested.", "Spin–orbit coupling is left out, which can move the gradients at and beside In and Sn. In our tests it moved some heavy elements' by next to nothing, and Bi's in Bi₂Se₃ by over half.", "The remaining notes are on the crystal's structure and ground state.", "r²SCAN puts grey tin, the reference for Sn, about 0.1 eV per atom too far below white tin, the metal (against the real difference in Mehl et al., arXiv:2010.07168). So a metal's formation energy can be about 0.1 eV too high for each Sn atom, as our fit to measured intermetallics also finds, with a wide scatter. That changes its energy above the hull only where elemental Sn is a competing phase."], "structure": {"cell": {"a": 4.999, "c": 11.901}, "sites": [["Sr", "2g", 0, 0.5, 0.2494], ["In", "1a", 0, 0, 0], ["In", "1b", 0.5, 0.5, 0], ["In", "1c", 0.5, 0.5, 0.5], ["In", "2g", 0, 0.5, 0.6331], ["In", "2g", 0, 0.5, 0.8669], ["Sn", "1d", 0, 0, 0.5]], "relaxed_in": "r²SCAN", "starting_structure": "a guess, made by putting other elements into a known structure and scaling its cell"}, "values": {"sites": {"Sn": {"isomer_shift_mm_per_s": 2.44, "quadrupole_splitting_mm_per_s": 0.98, "Vzz_1e21_V_per_m2": -11.8, "asymmetry": 0, "Vzz_axis": "along c"}}}, "ground_state": {"method": "r²SCAN", "program": "dft", "energy_above_hull_meV_per_atom": 26, "magnetic_order": "none"}, "notes_on_the_results": {"notes": ["By Löwdin's projections, Sn's valence shell holds 1.42 s and 2.53 p electrons, of which the p orbital along the axis of Vzz holds 0.97 electrons, and the two across it 0.78 each on average. These counts move charge from anions to cations, so they compare only between sites with like neighbours, and to about 0.03 electron. In our tests an imbalance of under 0.2 electron followed the gradient poorly. In a few test crystals an s electron was worth about +3.6 mm/s of shift, and a p electron −0.4."]}, "run_times": {"this_property": ["r²SCAN single point with electric field gradients, 2 runs (10 atoms): 15 s (648 k-points) and 24 s (1,352 k-points) on 16 vCPUs (AMD EPYC).", "r²SCAN single point (10 atoms, 294 k-points): 50 s on 4 vCPUs (AMD EPYC).", "Together these used 14 vCPU-minutes."]}}